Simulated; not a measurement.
{"series": "Crystals of M(C11H19NSi)Cl2 (C11H19NSi is CC(C)(C)[N-][Si](C)(C)c1ccc[cH-]1)", "what_changes": "the metal M, or the crystal's form", "about": "These values are gathered from the members' own records, and the series may have further members that aren't given here. A pair of members is compared in the methods that have both. The methods disagree on it if two put it in opposite orders, each by more than any stated margin, and it's otherwise too close to tell if one is within that margin. Signs are counted likewise. A percentage is null where the mean size is within the margin. Agreement between methods doesn't show that they're right.", "quantities": [{"quantity": "the static energy of sublimation, in kJ/mol", "methods_and_checks": ["Plane-wave PAW DFT in VASP 6.6.1, at 520 eV, without spin–orbit coupling. rev-vdW-DF2 relaxed the crystal, with its cell and in its starting symmetry unless a mode at Γ proved clearly unstable, and the free molecule. r²SCAN-D4, r²SCAN+rVV10 and, in all but the dearest crystals, PBE0-D4 are single points on those structures. The compound is taken to stay this crystal and to evaporate whole: melting, other crystal forms, the loss of a ligand and decomposition weren't calculated, so a value doesn't show that it can be sublimed. In a check against measurements, rev-vdW-DF2 met our marks for enthalpies and temperatures, but missed our mark for changes between like compounds. They're mostly halides, carbonyls, cyclopentadienyls and β-diketonates, with no amide or alkoxide. Some vibrations, single points and gases' shapes were redone after its first scores. On 69 measured crystals the enthalpy's mean error was 13% in rev-vdW-DF2, 13% in r²SCAN-D4, 19% in r²SCAN+rVV10 and 11% in PBE0-D4, with biases of +8%, +3%, +17% and +3%. Part of that is the measurements', as two of one compound differ by 13% on average, in the 39 that have several. In rev-vdW-DF2 the change between 92 like pairs was off by 14 kJ/mol (81% of its mean size), with the right sign in 40 of the 53 changes of 10 kJ/mol or more. On 29, the kelvins at which a measured pressure is reached were off by 8%, 12%, 8% and 12%, in that order of methods, and the pressures by a mean 1.0, 1.6, 1.0 and 1.7 powers of ten. For the 16 metal-organics, hypothetical packings included, log10 of the calculated pressure over the measured one averaged +1.2, +1.9, +0.1 and +2.4, and 9 M(acac)3's entropies of sublimation were 12 to 20% too high, which r²SCAN+rVV10's high enthalpies offset. Hypothetical packings were off by 24% in 25 enthalpies and 15% in 6 temperatures, in rev-vdW-DF2. The worst temperature, ZrBr4's, was off by -44%."], "members": [{"member": "Ti(C11H19NSi)Cl2 in P-1, COD 2204986", "rev-vdW-DF2": 109.1, "r²SCAN-D4": 93.5, "r²SCAN+rVV10": 107.6, "PBE0-D4": 96.9}, {"member": "Zr(C11H19NSi)Cl2 in P-1, hypothetical, packed as its analogue in COD 2204986", "rev-vdW-DF2": 107.4, "r²SCAN-D4": 90.6, "r²SCAN+rVV10": 106.2, "PBE0-D4": 93.7}, {"member": "Hf(C11H19NSi)Cl2 in P-1, hypothetical, packed as its analogue in COD 2204986", "rev-vdW-DF2": 106.3, "r²SCAN-D4": 88.9, "r²SCAN+rVV10": 104.8, "PBE0-D4": 92.4}], "agreement": {"margin": 2.0, "all methods": {"on_each_member's_sign": {"agree": 3, "disagree": 0}, "on_each_pair's_order": {"agree": 1, "disagree": 0, "too_close_to_tell": 2}}, "r²SCAN-D4 against rev-vdW-DF2": {"on_each_member's_sign": {"agree": 3, "disagree": 0}, "on_each_pair's_order": {"agree": 1, "disagree": 0, "too_close_to_tell": 2}, "mean_difference": -16.6, "mean_absolute_difference_as_percent_of_the_mean_size": 15.4, "mean_absolute_difference_in_changes_between_members_as_percent_of_their_mean_size": null}, "r²SCAN+rVV10 against rev-vdW-DF2": {"on_each_member's_sign": {"agree": 3, "disagree": 0}, "on_each_pair's_order": {"agree": 1, "disagree": 0, "too_close_to_tell": 2}, "mean_difference": -1.4, "mean_absolute_difference_as_percent_of_the_mean_size": 1.3, "mean_absolute_difference_in_changes_between_members_as_percent_of_their_mean_size": null}, "PBE0-D4 against rev-vdW-DF2": {"on_each_member's_sign": {"agree": 3, "disagree": 0}, "on_each_pair's_order": {"agree": 1, "disagree": 0, "too_close_to_tell": 2}, "mean_difference": -13.3, "mean_absolute_difference_as_percent_of_the_mean_size": 12.3, "mean_absolute_difference_in_changes_between_members_as_percent_of_their_mean_size": null}}}]}